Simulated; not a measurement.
{"fragment": "SiHBr3", "formula": "SiHBr3", "face": "Mo(111)", "about": "Part of a network of reactions for the thermal atomic layer deposition of Mo on itself. The slab was cut from the crystal at rev-vdW-DF2's lattice (a = 3.149 Å), and is 9.7 Å thick, with its lowest 50% of atoms held. In rev-vdW-DF2 its surface energy is 8% above that of the lowest face that was tried, (110). In rev-vdW-DF2's tests of this slab with Cl, CO and an adatom, a finer k-mesh than the energies' moved an energy of adsorption by up to 0.03 eV (1.5%), a wider cell (where the site was the same) by 0.010 eV (0.6%), and more held layers by 0.06 eV (3.7%), where the percentages are of those energies' mean size.", "method": "Plane-wave PAW DFT. rev-vdW-DF2 made the structures and vibrations, from starts that learned potentials proposed, and r²SCAN+rVV10, optB88-vdW and RPBE are single points on those structures. optB88-vdW is close kin to rev-vdW-DF2, so their agreement shows little, and RPBE has no dispersion, so it binds large fragments too weakly. A star marks what is adsorbed. Each fragment is alone in its cell on a clean face, where a film that grows is crowded and rough. Energies are electronic, with no zero-point energy unless they say so. The slab is Mo84, with its lowest 42 atoms held, in a cell of 1.20 nm² by 27.5 Å, with a dipole correction. Its k-mesh is 2×2 shifted for structures and 3×3 shifted for energies, which are extrapolated from a Gaussian smearing of 0.2 eV. Each energy had a search for lower electronic states. rev-vdW-DF2's also tested for a magnet, and the other methods have spin only where it found one. Free molecules and solids were relaxed in rev-vdW-DF2 too, in cells and meshes of their own, and each method has one cutoff for them and the slab. Atoms count as bonded within 1.22 times the sum of their covalent radii plus 0.1 Å, and hollows of different stacking aren't told apart. Wavenumbers are with the slab held still, so by the reduced mass the stretch of a bond to one of its atoms is too low, by up to about half where that atom is much the lighter.", "search": "The learned potential PET-MAD relaxed 112 starts, which were made by bringing the free molecule down onto the face, so a form that lies behind a barrier isn't among them. It then tried 64 changes to the lowest. Another learned potential relaxed 144 more starts. DFT relaxed 5 of the proposed structures.", "known_errors": ["Against 9 binding energies of H, O and small molecules on Ru, Rh and Ir, derived from measurements, the mean absolute error was 0.33 eV (29% of the mean size) in rev-vdW-DF2, 0.49 (43%) in r²SCAN+rVV10, 0.33 (29%) in optB88-vdW and 0.29 (25%) in RPBE. In rev-vdW-DF2, all of them were too strong. RPBE's error is mostly that of NH₃ and two alkanes, which it binds too weakly or not at all. In rev-vdW-DF2, 7 differences between them of over 0.2 eV (0.61 on average) were 25% off, and 100% had the right sign. So rev-vdW-DF2 missed our pass mark (0.2 eV and 25%, with differences under 50% off and 85% right in sign). Trends between faces are barely tested. No measured case had a halogen, a precursor or a large ligand, or was on Mo or a compound.", "A random 75 early fragments were searched again, about three times as hard and from another seed. In rev-vdW-DF2 that found a state over 0.1 eV lower (3% of a mean formation energy) in 6 of them, by at most 0.8 eV. The larger ones among them had had about 50 to 65 starts on PET-MAD, where later ones have 112."], "first_starts_that_became_something_else_on_PET-MAD": {"SiBr3* + H*": 37, "3 Br* + H* + Si*": 31, "SiH* + 3 Br*": 19, "SiBr2* + Br* + H*": 7, "others": 9}, "outcome": "No minimum was found in which it stays whole. In rev-vdW-DF2 the lowest of its starts relaxed to SiH* + 3 Br*.", "run_times": ["a search for a fragment's poses with the learned potential PET-MAD (89 atoms): 1,005 s on 16 vCPUs (AMD EPYC).", "relaxations with a learned potential, and not DFT (89 atoms): 22 s on one shared H100.", "rev-vdW-DF2 relaxation of a slab, 6 runs (84 to 89 atoms): 71 to 835 s each on 16 vCPUs (AMD EPYC, Intel Xeon).", "rev-vdW-DF2 single point on a slab, with a search for lower electronic states, 2 runs (84 atoms): 73 to 595 s each on 16 vCPUs (AMD EPYC, Intel Xeon).", "r²SCAN+rVV10 single point on a slab, with a search for lower electronic states (84 atoms): 220 s on 16 vCPUs (AMD EPYC).", "optB88-vdW single point on a slab, with a search for lower electronic states (84 atoms): 70 s on 16 vCPUs (AMD EPYC).", "RPBE single point on a slab, with a search for lower electronic states (84 atoms): 80 s on 16 vCPUs (AMD EPYC)."]}